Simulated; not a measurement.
{"subject": "a clean grain boundary", "material": "Mo (bcc)", "boundary": "Σ85 (13 1 0)[001] symmetric tilt boundary", "method": "Plane-wave PAW DFT in our DFT code, at 0 K, without vibrations or spin–orbit coupling. The cell is a periodic bicrystal of 142 atoms, with two equivalent boundaries about 17 Å apart. r²SCAN relaxed its atoms (to 0.01 eV/Å, from a shaken start in place of the program's test for saddles) and its third vector, with the other two held at r²SCAN's bulk lattice. The boundary's energy is the bicrystal's excess over the perfect crystal, on the same k-points in the plane. The work of separation is the energy to part one boundary into two faces in the same repeat, so it has no plastic work and no larger reconstruction. The faces are as the cut leaves them, and may keep part of the boundary. r²SCAN relaxed the faces on a coarser mesh, and their energy is on the bicrystal's. The values in PBEsol and RPBE are single points on r²SCAN's structures, scaled evenly to each method's own bulk volume. The bicrystal's mesh has 56 k-points, a Gaussian smearing of 0.15 eV is extrapolated to none, and the smooth cutoff's middle is 450 eV in r²SCAN, 450 eV in PBEsol and 450 eV in RPBE. The search for lower electronic states was on for these energies.", "search": "Potentials only proposed the structures. 4,988 trials, many with annealing, varied the grains' slide and the boundary's number of atoms, in one coincidence cell alone. Most ran on the learned potential NEP89, and the learned potential PET-MAD ranked the best. The first two searches, which were independent, ended on the same energy. r²SCAN relaxed 2 candidates, and this is the lowest that ended soundly, or the simplest within 0.003 J/m² plus 0.7% of it. The cut is the weakest that the potential found among 86 flat and wavy ones, with the two weakest compared in r²SCAN.", "lab_check": "This sort missed its lab check, of clean boundaries in metals. The median of three of our higher-energy boundaries stood for a polycrystal. The energies were measured hot, and ours are at 0 K. Works of separation are unchecked.", "our_tests": "These are of samples from all our crystals. Of 62 boundaries searched again, about three times as long and from other seeds, 4 fell by 3 to 5% in energy and no other by over 1%. In 30, grains 1.7 times as thick changed the energy by 1.3% on average (at most 6.5%), and the excess volume by 0.03 Å (10% of its mean). Relaxing 13 again, with no symmetry and the program's own tolerances and test for saddles, left 12 within 0.5%, while one grain of the other transformed. On six, VASP's r²SCAN was within 3% of our DFT code's in the work of separation, and in the energy within 4%, or 0.003 J/m² for a twin of 0.02.", "doubts": ["Some of these results are doubtful; see the notes after them."], "geometry": {"relation": "The upper grain is the lower one turned by 180° about the boundary's normal.", "disorientation_deg": 8.8, "lower_grain's_directions": {"x": "[001]", "y": "[1 -13 0]"}, "r²SCAN_lattice_constants_A": [3.151, 3.151, 3.151], "in_series": ["symmetric tilt about [001], at 8.8° (the tilt angle, which is 0° on (100))"]}, "boundary_energy_J_m2": {"r²SCAN": 1.292, "PBEsol": 1.275, "RPBE": 1.171}, "work_of_separation_J_m2": {"r²SCAN": 5.76, "PBEsol": 6.0, "RPBE": 4.96}, "agreement": "The methods agree on the sign of the boundary's energy, and span 9% of r²SCAN's value. The methods agree on the sign of the work of separation, and span 18% of r²SCAN's value.", "r²SCAN_plain_faces": {"about": "r²SCAN relaxed the perfect crystal's slab, 14 Å thick or more and in its smallest repeat, at the flat cut on this plane that the potential found weakest. Where the grains' planes differ, it's the mean of their two slabs. The work to those faces is the work of that cleaving less the boundary's energy.", "work_of_cleaving_the_perfect_crystal_J_m2": 7.03, "work_of_separation_to_those_faces_J_m2": 5.74}, "r²SCAN_form": {"about": "A bond joins atoms within 3.8 Å. An atom is disturbed if its nearest shells, of twelve or more atoms, lie, as a root mean square, over a tenth of the shortest bond from their places in either grain. A hole's radius is the distance from its middle to the nearest nucleus. Counts are for one boundary.", "excess_volume_A3_per_A2": 0.12, "repeat_in_coincidence_cells": 1, "repeat's_area_A2": 64.7, "the_boundary's_plane_is": "a mirror", "disturbed_atoms_per_nm2": 9.3, "net_bonds_missing_per_nm2": 4.6, "bonds_cut_in_separation_per_nm2": 60.3, "shortest_distances_A": {"bicrystal": {"Mo–Mo": 2.55}, "bulk": {"Mo–Mo": 2.73}}, "roomiest_hole's_radius_A": {"bicrystal": 2.36, "bulk": 1.76}}, "r²SCAN_sites": {"about": "The 12 most disturbed of the boundary's unlike sites, and then the bulk's.", "columns": ["element", "height_over_the_boundary_A", "in_each_repeat", "bonds", "shortest_bond_A", "mean_bond_A", "voronoi_volume_A3", "bader_charge_e"], "rows": [["Mo", 1.29, 2, 12, 2.55, 2.85, 16.0, -0.05], ["Mo", 0.0, 1, 15, 2.84, 3.13, 19.5, 0.1], ["Mo", 2.3, 2, 13, 2.55, 2.93, 16.5, -0.06], ["Mo", 0.0, 1, 13, 2.64, 2.81, 14.6, -0.03], ["Mo", 3.59, 2, 14, 2.6, 2.95, 16.0, -0.01], ["Mo", 1.64, 2, 14, 2.74, 2.97, 16.8, 0.01], ["Mo", 0.0, 1, 14, 2.74, 2.95, 16.2, 0.0], ["Mo", 0.0, 1, 14, 2.69, 2.88, 15.2, 0.0], ["Mo", 4.23, 2, 14, 2.61, 2.9, 15.6, 0.02], ["Mo", 0.0, 1, 14, 2.73, 2.92, 15.9, 0.0], ["Mo", 0.0, 1, 14, 2.71, 2.91, 15.6, 0.0], ["Mo", 5.47, 2, 14, 2.61, 2.92, 15.7, 0.0], ["Mo", "bulk", null, 14, 2.73, 2.91, 15.6, 0.0]]}, "r²SCAN_other_forms": [{"repeat_in_coincidence_cells": 1, "boundary_energy_J_m2": 1.477, "excess_volume_A3_per_A2": 0.15}], "r²SCAN_structure": {"about": "The relaxed bicrystal, in Cartesian Å. One boundary lies at z = 17.27, and the other at about 0.", "cell": [[3.151, 0.0, 0.0], [-1.575, 20.541, 0.0], [0.0, 0.0, 34.547]], "atoms": ["Mo -0.79 11.18 0.00", "Mo -0.79 14.41 0.00", "Mo -0.79 17.63 0.00", "Mo 0.79 3.38 0.00", "Mo 0.79 6.44 0.00", "Mo 0.79 0.26 0.00", "Mo 2.36 8.17 1.29", "Mo 2.36 4.98 1.54", "Mo 2.36 1.86 1.57", "Mo 0.79 19.24 1.57", "Mo 0.79 16.06 1.59", "Mo 0.79 12.88 1.64", "Mo 0.79 9.90 2.30", "Mo 0.79 6.67 2.96", "Mo 0.79 3.51 3.11", "Mo 0.79 0.36 3.14", "Mo -0.79 17.74 3.16", "Mo -0.79 14.58 3.22", "Mo -0.79 11.52 3.59", "Mo 2.36 8.38 4.23", "Mo 2.36 5.21 4.58", "Mo 2.36 2.04 4.69", "Mo 0.79 19.43 4.72", "Mo 0.79 16.28 4.77", "Mo 0.79 13.17 4.98", "Mo 0.79 10.07 5.47", "Mo 0.79 6.91 5.98", "Mo 0.79 3.76 6.21", "Mo 0.79 0.59 6.28", "Mo -0.79 17.97 6.32", "Mo -0.79 14.84 6.44", "Mo -0.79 11.73 6.80", "Mo 2.36 8.60 7.31", "Mo 2.36 5.46 7.68", "Mo 2.36 2.30 7.82", "Mo 0.79 19.68 7.86", "Mo 0.79 16.53 7.94", "Mo 0.79 13.40 8.18", "Mo 0.79 10.27 8.64", "Mo 0.79 7.14 9.10", "Mo 0.79 4.01 9.33", "Mo 0.79 0.86 9.41", "Mo -0.79 18.24 9.46", "Mo -0.79 15.08 9.60", "Mo -0.79 11.94 9.96", "Mo 2.36 8.81 10.47", "Mo 2.36 5.70 10.83", "Mo 2.36 2.57 10.96", "Mo 0.79 19.95 11.00", "Mo 0.79 16.78 11.06", "Mo 0.79 13.63 11.29", "Mo 0.79 10.48 11.81", "Mo 0.79 7.37 12.29", "Mo 0.79 4.26 12.50", "Mo 0.79 1.11 12.55", "Mo -0.79 18.50 12.58", "Mo -0.79 15.33 12.69", "Mo -0.79 12.16 13.04", "Mo 2.36 9.02 13.68", "Mo 2.36 5.96 14.06", "Mo 2.36 2.80 14.12", "Mo 0.79 20.18 14.13", "Mo 0.79 17.03 14.16", "Mo 0.79 13.87 14.31", "Mo 0.79 10.64 14.98", "Mo 0.79 7.66 15.64", "Mo 0.79 4.48 15.69", "Mo 0.79 1.30 15.70", "Mo -0.79 18.68 15.71", "Mo -0.79 15.57 15.74", "Mo -0.79 12.37 15.98", "Mo 2.36 9.36 17.27", "Mo 2.36 6.13 17.27", "Mo 2.36 2.91 17.27", "Mo 0.79 17.16 17.27", "Mo 0.79 14.10 17.27", "Mo 0.79 20.28 17.27", "Mo -0.79 12.37 18.57", "Mo -0.79 15.57 18.81", "Mo -0.79 18.68 18.84", "Mo 0.79 1.30 18.85", "Mo 0.79 4.48 18.86", "Mo 0.79 7.66 18.91", "Mo 0.79 10.64 19.57", "Mo 0.79 13.87 20.23", "Mo 0.79 17.03 20.39", "Mo 0.79 20.18 20.41", "Mo 2.36 2.80 20.43", "Mo 2.36 5.96 20.49", "Mo 2.36 9.02 20.87", "Mo -0.79 12.16 21.50", "Mo -0.79 15.33 21.86", "Mo -0.79 18.50 21.97", "Mo 0.79 1.11 21.99", "Mo 0.79 4.26 22.05", "Mo 0.79 7.37 22.25", "Mo 0.79 10.48 22.74", "Mo 0.79 13.63 23.26", "Mo 0.79 16.78 23.48", "Mo 0.79 19.95 23.55", "Mo 2.36 2.57 23.59", "Mo 2.36 5.70 23.72", "Mo 2.36 8.81 24.08", "Mo -0.79 11.94 24.59", "Mo -0.79 15.08 24.95", "Mo -0.79 18.24 25.09", "Mo 0.79 0.86 25.14", "Mo 0.79 4.01 25.21", "Mo 0.79 7.14 25.45", "Mo 0.79 10.27 25.91", "Mo 0.79 13.40 26.37", "Mo 0.79 16.53 26.61", "Mo 0.79 19.68 26.68", "Mo 2.36 2.30 26.73", "Mo 2.36 5.46 26.87", "Mo 2.36 8.60 27.24", "Mo -0.79 11.73 27.74", "Mo -0.79 14.84 28.10", "Mo -0.79 17.97 28.23", "Mo 0.79 0.59 28.27", "Mo 0.79 3.76 28.34", "Mo 0.79 6.91 28.56", "Mo 0.79 10.07 29.08", "Mo 0.79 13.17 29.57", "Mo 0.79 16.28 29.78", "Mo 0.79 19.43 29.83", "Mo 2.36 2.04 29.86", "Mo 2.36 5.21 29.96", "Mo 2.36 8.38 30.32", "Mo -0.79 11.52 30.96", "Mo -0.79 14.58 31.33", "Mo -0.79 17.74 31.39", "Mo 0.79 0.36 31.41", "Mo 0.79 3.51 31.43", "Mo 0.79 6.67 31.59", "Mo 0.79 9.90 32.25", "Mo 0.79 12.88 32.91", "Mo 0.79 16.06 32.96", "Mo 0.79 19.24 32.97", "Mo 2.36 1.86 32.98", "Mo 2.36 4.98 33.01", "Mo 2.36 8.17 33.26"]}, "notes_on_the_results": {"doubts": ["The grains are distorted even in their middles (an atom's neighbours lie up to 0.14 Å from their places), so the two boundaries interact. ", "Its other forms may differ from it only in their grains' thickness."]}, "run_times": ["search for the boundary's low forms, on the learned potential NEP89 (in LAMMPS) and the learned potential PET-MAD, 2 runs: 1,382 to 1,404 s each on 16 vCPUs (AMD EPYC).", "r²SCAN relaxation of the bulk, in our DFT code (1 atoms): 12 s on 16 vCPUs (AMD EPYC).", "r²SCAN relaxation of one form of the boundary, with single points of it and of the perfect crystal, in our DFT code, 2 runs (136 to 142 atoms): 299 to 401 s each on 32 vCPUs (AMD EPYC).", "r²SCAN single points of the bicrystal and the perfect crystal, in our DFT code (142 atoms): 3,372 s on 32 vCPUs (AMD EPYC).", "search for the weakest cut, on the learned potential PET-MAD (142 atoms): 99 s on 16 vCPUs (AMD EPYC).", "r²SCAN relaxation and single point of the cleaved cell, in our DFT code, 2 runs (142 atoms): 5,037 to 7,414 s each on 32 vCPUs (AMD EPYC, Intel Xeon).", "PBEsol relaxation of the bulk, in our DFT code (1 atoms): 13 s on 16 vCPUs (AMD EPYC).", "PBEsol single points of the bicrystal and the perfect crystal, in our DFT code (142 atoms): 76 s on one H100.", "PBEsol single point of the cleaved cell, in our DFT code (142 atoms): 1,643 s on 32 vCPUs (AMD EPYC).", "RPBE relaxation of the bulk, in our DFT code (1 atoms): 13 s on 16 vCPUs (AMD EPYC).", "RPBE single points of the bicrystal and the perfect crystal, in our DFT code (71 atoms): 76 s on one H100.", "RPBE single point of the cleaved cell, in our DFT code (142 atoms): 1,777 s on 32 vCPUs (AMD EPYC).", "r²SCAN single points of the bicrystal and the perfect crystal, in our DFT code (136 atoms): 149 s on one H100.", "search for the perfect crystal's weakest flat cut, on the learned potential PET-MAD (58 atoms): 20 s on 8 vCPUs (Intel Xeon).", "r²SCAN relaxation and single point of the cleaved cell, in our DFT code (58 atoms): 55 s on one H100."]}